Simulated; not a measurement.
{"formula": "NH4Li2Be2F7", "space_group": "Pnma", "property": "phonon spectrum", "method": {"name": "harmonic phonons by finite displacements in r²SCAN", "program": "Our DFT code for the forces and phonopy 4.13 for the interpolation, with our own scripts for the force constants and sums", "known_error": "In our tests of r²SCAN, 11 of 136 crystals with a measured structure had an imaginary mode, and in 7 crystals whose lowest mode was at 20i to 73i cm⁻¹, VASP's lay within 9 cm⁻¹ of it."}, "notes": ["The force constants are from frozen waves at 8 distinct wavevectors, on a superlattice that is at least 9 Å across.", "The LO–TO splitting is from Born charges and ε∞ found by perturbation theory in our DFT code with r²SCAN.", "The optical frequencies at Γ are without the shift of the longitudinal modes.", "The zone's boundary is listed only where a wave doubles the cell.", "The dispersion's lines are in the reciprocal axes of the conventional cell, and run from Γ up to the wave that doubles the primitive cell. A point with * is interpolated, which is least sure for the lowest branches, and can make a real mode imaginary. At ζ = 0 the longitudinal modes have their shift for that direction. On a superlattice under 10 Å across, a low mode with * can be off by half or more, as one was in our test of HfVGe. Only the lowest and the highest modes are listed, and … stands for the rest.", "A negative frequency is an imaginary one.", "Wavevectors q are in the reciprocal axes of the conventional cell.", "The remaining notes are on the crystal's structure and ground state.", "The gap in r²SCAN is typically 20 to 30% too narrow, by our tests."], "caution": "Some of these results are doubtful; see the notes after them.", "structure": {"cell": {"a": 10.065, "b": 11.957, "c": 4.85}, "sites": [["Li", "8d", 0.1561, -0.0004, 0.1857], ["Be", "8d", 0.093, 0.1328, 0.6829], ["N", "4c", 0.3522, 0.25, 0.2377], ["H", "4c", 0.2506, 0.25, 0.2533], ["H", "4c", 0.3939, 0.25, 0.4303], ["H", "8d", 0.1165, 0.6814, 0.6302], ["F", "4c", 0.1487, 0.25, 0.7839], ["F", "8d", 0.0544, 0.6247, 0.2395], ["F", "8d", 0.1092, 0.1263, 0.3692], ["F", "8d", 0.1754, 0.0382, 0.8194]], "relaxed_in": "r²SCAN", "starting_structure": "a measured one from the Crystallography Open Database"}, "values": {"has_imaginary_modes": true, "most_imaginary_frequency_cm-1": -255, "most_imaginary_at": "q = (0, 1/2, 1/2)", "highest_frequency_cm-1": 3465, "optical_frequencies_at_gamma_cm-1": [-222, -216, -213, -210, 45, 57, 58, 62, 66, 67, 72, 72, 73, 76, 83, 86, 93, 93, 94, 97, 103, 103, 105, 108, 110, 111, 116, 118, 126, 126, 132, 132, 135, 136, 137, 148, 149, 156, 163, 178, 182, 183, 184, 185, 185, 189, 191, 196, 196, 199, 202, 203, 207, 208, 213, 218, 226, 226, 227, 228, 230, 237, 240, 247, 251, 270, 272, 281, 283, 288, 291, 291, 301, 306, 308, 308, 312, 316, 330, 331, 335, 344, 350, 358, 367, 368, 374, 378, 385, 387, 391, 394, 399, 399, 402, 402, 418, 450, 460, 460, 462, 462, 470, 479, 482, 485, 496, 501, 503, 503, 512, 517, 519, 520, 522, 522, 524, 538, 540, 552, 555, 563, 587, 591, 596, 598, 608, 619, 620, 707, 711, 738, 776, 820, 820, 822, 822, 824, 825, 826, 835, 845, 845, 846, 848, 850, 855, 857, 859, 881, 898, 899, 953, 1413, 1414, 1418, 1431, 1452, 1452, 1454, 1456, 1488, 1488, 1491, 1499, 1673, 1674, 1692, 1694, 1730, 1731, 1732, 1733, 3348, 3349, 3351, 3351, 3421, 3422, 3427, 3430, 3448, 3448, 3449, 3452, 3457, 3457, 3460, 3464], "highest_longitudinal_frequency_at_gamma_cm-1": 3465, "frequencies_at_zone_boundary_cm-1": {"q = (0, 1/2, 1/2)": [-255, -255, -245, -245, 54, 54, 58, 58, 69, 69, 77, 77, 83, 83, 91, 91, 100, 100, 100, 100, 109, 109, 111, 111, 114, 114, 124, 124, 130, 130, 131, 131, 135, 135, 138, 138, 148, 148, 149, 149, 156, 156, 157, 157, 167, 167, 169, 169, 173, 173, 191, 191, 196, 196, 200, 200, 207, 207, 214, 214, 227, 227, 230, 230, 238, 238, 247, 247, 287, 287, 291, 291, 296, 296, 303, 303, 306, 306, 306, 306, 323, 323, 332, 332, 340, 340, 349, 349, 353, 353, 367, 367, 373, 373, 389, 389, 395, 395, 404, 404, 450, 450, 463, 463, 470, 470, 477, 477, 483, 483, 492, 492, 508, 508, 513, 513, 542, 542, 543, 543, 550, 550, 552, 552, 597, 597, 604, 604, 609, 609, 613, 613, 722, 722, 723, 723, 823, 823, 824, 824, 829, 829, 850, 850, 855, 855, 860, 860, 869, 869, 892, 892, 904, 904, 921, 921, 1429, 1429, 1431, 1431, 1455, 1455, 1459, 1459, 1492, 1492, 1496, 1496, 1680, 1680, 1695, 1695, 1731, 1731, 1740, 1740, 3348, 3348, 3351, 3351, 3421, 3421, 3421, 3421, 3457, 3457, 3457, 3457, 3459, 3459, 3462, 3462], "q = (0, 0, 1/2)": [-255, -255, -245, -245, 54, 54, 57, 57, 74, 74, 74, 74, 86, 86, 89, 89, 96, 96, 103, 103, 107, 107, 114, 114, 115, 115, 121, 121, 128, 128, 131, 131, 136, 136, 138, 138, 140, 140, 148, 148, 150, 150, 155, 155, 168, 168, 183, 183, 186, 186, 191, 191, 195, 195, 196, 196, 209, 209, 216, 216, 219, 219, 224, 224, 225, 225, 267, 267, 279, 279, 289, 289, 300, 300, 304, 304, 305, 305, 310, 310, 319, 319, 326, 326, 335, 335, 352, 352, 364, 364, 367, 367, 377, 377, 379, 379, 392, 392, 408, 408, 452, 452, 464, 464, 466, 466, 475, 475, 485, 485, 500, 500, 505, 505, 511, 511, 540, 540, 544, 544, 545, 545, 556, 556, 597, 597, 606, 606, 610, 610, 612, 612, 711, 711, 733, 733, 822, 822, 826, 826, 828, 828, 851, 851, 853, 853, 858, 858, 881, 881, 882, 882, 900, 900, 925, 925, 1428, 1428, 1432, 1432, 1454, 1454, 1460, 1460, 1492, 1492, 1496, 1496, 1680, 1680, 1695, 1695, 1731, 1731, 1741, 1741, 3348, 3348, 3351, 3351, 3421, 3421, 3421, 3421, 3457, 3457, 3457, 3457, 3459, 3459, 3462, 3462], "q = (1/2, 0, 1/2)": [-250, -250, -249, -249, 60, 60, 64, 64, 73, 73, 75, 75, 88, 88, 91, 91, 99, 99, 103, 103, 106, 106, 109, 109, 113, 113, 118, 118, 122, 122, 135, 135, 136, 136, 137, 137, 144, 144, 147, 147, 149, 149, 151, 151, 171, 171, 181, 181, 185, 185, 187, 187, 194, 194, 194, 194, 214, 214, 218, 218, 220, 220, 224, 224, 225, 225, 270, 270, 272, 272, 289, 289, 297, 297, 303, 303, 306, 306, 319, 319, 319, 319, 324, 324, 340, 340, 356, 356, 360, 360, 363, 363, 376, 376, 385, 385, 392, 392, 403, 403, 458, 458, 464, 464, 465, 465, 475, 475, 486, 486, 493, 493, 506, 506, 507, 507, 542, 542, 546, 546, 547, 547, 557, 557, 598, 598, 607, 607, 608, 608, 610, 610, 711, 711, 733, 733, 823, 823, 825, 825, 836, 836, 847, 847, 856, 856, 863, 863, 875, 875, 884, 884, 896, 896, 925, 925, 1429, 1429, 1431, 1431, 1455, 1455, 1458, 1458, 1494, 1494, 1494, 1494, 1686, 1686, 1689, 1689, 1735, 1735, 1737, 1737, 3350, 3350, 3350, 3350, 3421, 3421, 3421, 3421, 3457, 3457, 3459, 3459, 3459, 3459, 3461, 3461], "q = (1/2, 1/2, 1/2)": [-250, -250, -250, -250, 62, 62, 62, 62, 77, 77, 77, 77, 92, 92, 92, 92, 93, 93, 93, 93, 108, 108, 108, 108, 119, 119, 119, 119, 129, 129, 129, 129, 135, 135, 135, 135, 145, 145, 145, 145, 156, 156, 156, 156, 169, 169, 169, 169, 188, 188, 188, 188, 194, 194, 194, 194, 210, 210, 210, 210, 230, 230, 230, 230, 240, 240, 240, 240, 288, 288, 288, 288, 298, 298, 298, 298, 308, 308, 308, 308, 327, 327, 327, 327, 346, 346, 346, 346, 362, 362, 362, 362, 379, 379, 379, 379, 400, 400, 400, 400, 458, 458, 458, 458, 474, 474, 474, 474, 485, 485, 485, 485, 508, 508, 508, 508, 545, 545, 545, 545, 552, 552, 552, 552, 601, 601, 601, 601, 610, 610, 610, 610, 722, 722, 722, 722, 824, 824, 824, 824, 841, 841, 841, 841, 863, 863, 863, 863, 873, 873, 873, 873, 914, 914, 914, 914, 1430, 1430, 1430, 1430, 1457, 1457, 1457, 1457, 1494, 1494, 1494, 1494, 1688, 1688, 1688, 1688, 1736, 1736, 1736, 1736, 3350, 3350, 3350, 3350, 3421, 3421, 3421, 3421, 3458, 3458, 3458, 3458, 3460, 3460, 3460, 3460], "q = (0, 1/2, 0)": [-219, -219, -213, -213, 35, 35, 38, 38, 47, 47, 61, 61, 77, 77, 82, 82, 83, 83, 87, 87, 93, 93, 96, 96, 100, 100, 106, 106, 108, 108, 123, 123, 123, 123, 133, 133, 147, 147, 162, 162, 171, 171, 172, 172, 179, 179, 184, 184, 187, 187, 198, 198, 205, 205, 210, 210, 213, 213, 218, 218, 220, 220, 231, 231, 242, 242, 250, 250, 272, 272, 283, 283, 284, 284, 295, 295, 305, 305, 310, 310, 332, 332, 332, 332, 344, 344, 360, 360, 370, 370, 385, 385, 390, 390, 396, 396, 401, 401, 411, 411, 460, 460, 461, 461, 463, 463, 479, 479, 493, 493, 500, 500, 515, 515, 517, 517, 522, 522, 524, 524, 541, 541, 558, 558, 568, 568, 590, 590, 606, 606, 636, 636, 725, 725, 775, 775, 819, 819, 825, 825, 827, 827, 839, 839, 845, 845, 849, 849, 857, 857, 868, 868, 877, 877, 936, 936, 1415, 1415, 1431, 1431, 1452, 1452, 1455, 1455, 1487, 1487, 1495, 1495, 1674, 1674, 1693, 1693, 1731, 1731, 1732, 1732, 3348, 3348, 3351, 3351, 3422, 3422, 3428, 3428, 3448, 3448, 3450, 3450, 3459, 3459, 3464, 3464], "q = (1/2, 0, 0)": [-218, -218, -213, -213, 43, 43, 45, 45, 52, 52, 62, 62, 74, 74, 82, 82, 84, 84, 91, 91, 94, 94, 96, 96, 103, 103, 105, 105, 112, 112, 113, 113, 124, 124, 135, 135, 139, 139, 150, 150, 167, 167, 172, 172, 179, 179, 190, 190, 194, 194, 194, 194, 201, 201, 205, 205, 212, 212, 220, 220, 228, 228, 230, 230, 237, 237, 251, 251, 274, 274, 287, 287, 289, 289, 296, 296, 308, 308, 312, 312, 314, 314, 340, 340, 353, 353, 362, 362, 375, 375, 384, 384, 388, 388, 393, 393, 401, 401, 409, 409, 460, 460, 462, 462, 470, 470, 477, 477, 498, 498, 500, 500, 516, 516, 517, 517, 521, 521, 522, 522, 546, 546, 553, 553, 576, 576, 591, 591, 608, 608, 616, 616, 708, 708, 754, 754, 818, 818, 821, 821, 828, 828, 831, 831, 844, 844, 848, 848, 852, 852, 883, 883, 889, 889, 952, 952, 1413, 1413, 1423, 1423, 1453, 1453, 1456, 1456, 1489, 1489, 1499, 1499, 1682, 1682, 1686, 1686, 1731, 1731, 1732, 1732, 3349, 3349, 3350, 3350, 3425, 3425, 3431, 3431, 3448, 3448, 3452, 3452, 3457, 3457, 3462, 3462], "q = (1/2, 1/2, 0)": [-216, -216, -216, -216, 48, 48, 48, 48, 57, 57, 57, 57, 77, 77, 77, 77, 85, 85, 85, 85, 94, 94, 94, 94, 106, 106, 106, 106, 117, 117, 117, 117, 129, 129, 129, 129, 147, 147, 147, 147, 166, 166, 166, 166, 182, 182, 182, 182, 192, 192, 192, 192, 206, 206, 206, 206, 217, 217, 217, 217, 227, 227, 227, 227, 246, 246, 246, 246, 279, 279, 279, 279, 291, 291, 291, 291, 308, 308, 308, 308, 330, 330, 330, 330, 356, 356, 356, 356, 382, 382, 382, 382, 395, 395, 395, 395, 399, 399, 399, 399, 461, 461, 461, 461, 475, 475, 475, 475, 498, 498, 498, 498, 516, 516, 516, 516, 521, 521, 521, 521, 550, 550, 550, 550, 578, 578, 578, 578, 619, 619, 619, 619, 736, 736, 736, 736, 820, 820, 820, 820, 829, 829, 829, 829, 846, 846, 846, 846, 860, 860, 860, 860, 924, 924, 924, 924, 1420, 1420, 1420, 1420, 1454, 1454, 1454, 1454, 1493, 1493, 1493, 1493, 1685, 1685, 1685, 1685, 1732, 1732, 1732, 1732, 3350, 3350, 3350, 3350, 3427, 3427, 3427, 3427, 3449, 3449, 3449, 3449, 3461, 3461, 3461, 3461]}, "dispersion_cm-1": {"(ζ, 0, 0)": {"ζ = 0": [-222, -216, -213, -210, 0, 0, 0, 45, 57, 58, 62, 66, 67, 71, 72, 73, 80, "…", 3452, 3457, 3457, 3460, 3464], "ζ = 1/4*": [-221, -215, -215, -211, 22, 24, 42, 49, 56, 59, 60, 61, 64, 69, 73, "…", 3452, 3457, 3457, 3460, 3463], "ζ = 1/2": [-218, -218, -213, -213, 43, 43, 45, 45, 52, 52, 61, 61, 73, 73, 82, 82, 84, 84, 91, 91, 94, 94, 96, 96, 103, 103, 105, 105, 112, 112, "…", 3431, 3431, 3448, 3448, 3452, 3452, 3457, 3457, 3462, 3462]}, "(0, ζ, 0)": {"ζ = 0": [-222, -216, -213, -209, 0, 0, 0, 45, 57, 58, 62, 67, 71, 72, 73, 75, 76, "…", 3452, 3457, 3460, 3464, 3465], "ζ = 1/4*": [-221, -217, -214, -210, 17, 20, 30, 47, 50, 51, 65, 67, 68, 72, 76, "…", 3452, 3458, 3459, 3464, 3465], "ζ = 1/2": [-219, -219, -213, -213, 35, 35, 38, 38, 47, 47, 61, 61, 77, 77, 82, 82, 83, 83, 87, 87, 93, 93, 96, 96, 100, 100, 106, 106, 108, 108, "…", 3428, 3428, 3448, 3448, 3450, 3450, 3459, 3459, 3464, 3464]}, "(0, 0, ζ)": {"ζ = 0": [-222, -216, -213, -210, 0, 0, 0, 45, 57, 58, 62, 66, 67, 71, 72, 73, 76, "…", 3457, 3457, 3460, 3462, 3464], "ζ = 1/4*": [-243, -239, -229, -228, 43, 45, 58, 60, 66, 67, 69, 76, 77, 81, 83, "…", 3457, 3458, 3459, 3462, 3463], "ζ = 11/24*": [-255, -254, -244, -244, 54, 55, 57, 57, 73, 73, 74, 74, 85, 85, 88, "…", 3457, 3457, 3459, 3460, 3462, 3463], "ζ = 1/2": [-255, -255, -245, -245, 54, 54, 57, 57, 74, 74, 74, 74, 86, 86, 89, 89, 96, 96, 103, 103, 107, 107, 114, 114, 115, 115, 121, 121, 128, 128, 131, 131, "…", 3421, 3421, 3457, 3457, 3457, 3457, 3459, 3459, 3462, 3462]}}, "density_of_states": {"bin_width_cm-1": 200, "percent_of_modes": [26, 23, 15, 5, 10, 0, 0, 6, 4, 0, 0, 0, 0, 0, 0, 0, 2, 6], "percent_imaginary": 2.1}, "mean_frequency_cm-1": null, "zero_point_energy_meV_per_atom": null, "vibrational_entropy_J_per_K_mol_atoms": null, "isochoric_heat_capacity_J_per_K_mol_atoms": null}, "ground_state": {"method": "r²SCAN", "program": "our DFT code", "energy_above_hull_meV_per_atom": 0, "magnetic_order": "none"}, "notes_on_the_results": {"notes": ["There are imaginary modes at 8 of the 8 wavevectors that were calculated. The lowest calculated mode is 255i cm⁻¹ at q = (0, 1/2, 1/2). It has 92% of its kinetic energy on H. H moves furthest. So the crystal would distort at 0 K, unless zero-point motion prevents it. Heat can make such a structure stable, which harmonic phonons can't show.", "The sums over the modes don't count as values, since they need every mode to be real. With every imaginary mode, which is 2.1% of all, taken as a real one of the same size, the sums over the zone give a mean frequency of 750 cm⁻¹, a zero-point energy of 139.5 meV per atom, and at 298 K an entropy of 16.9 and a heat capacity of 15.2 J/(K·mol of atoms). The lowest gap in the spectrum runs from 426 to 450 cm⁻¹."]}, "run_times": {"this_property": ["Our DFT code, r²SCAN single point, 229 runs: from 10 s (64 atoms, 32 k-points) to 75 s (128 atoms, 16 k-points) on 16 vCPUs, summing to 1.7 h.", "Our DFT code, r²SCAN DFPT permittivity and Born charges with their ground state (64 atoms, 16 k-points, further k-points of its own for the field's response): 28 s on 16 vCPUs (AMD EPYC).", "phonopy, phonon spectrum and thermal properties from given force constants (64 atoms): 22 s on 4 vCPUs (AMD EPYC).", "phonopy, phonon density of states from given force constants (64 atoms): 5 s on 4 vCPUs (AMD EPYC).", "phonopy, phonon dispersion from given force constants (64 atoms): 4 s on 4 vCPUs (AMD EPYC).", "Together these used 27 vCPU-hours."]}}